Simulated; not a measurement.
{"formula": "BaRuO3", "space_group": "R-3m", "property": "relaxed structure and ground state", "method": {"name": "RPBE", "program": "dft", "in_general": "The crystal is relaxed with density functional theory in a plane-wave PAW code, using RPBE, a GGA functional, with spin. DFT starts from a learned potential's guess (PET-MAD or PET-OMat) where that lies near the starting structure, and from the starting structure too where the guess goes far. A few collinear magnetic orders are tried wherever a moment survives, and the relaxation keeps the starting symmetry unless such an order lowers it. All this is at 0 K, for perfectly ordered crystals, without zero-point energy, spin–orbit coupling, a Hubbard U or long-range dispersion forces.", "caveats": ["The ground state's runs didn't search the filling of the open d or f shell, so a state of lower energy, perhaps with a gap, may have been missed."]}, "caution": "Some of these results are doubtful; see the notes after them.", "structure": {"cell": {"a": 5.866, "c": 22.109}, "sites": [["Ba", "3a", 0, 0, 0], ["Ba", "6c", 0, 0, 0.2221], ["Ru", "3b", 0, 0, 0.5], ["Ru", "6c", 0, 0, 0.3837], ["O", "9e", 0.5, 0, 0], ["O", "18h", 0.1534, 0.8466, 0.559]], "relaxed_in": "RPBE", "starting_structure": "a calculated one from the Materials Project", "before_relaxation": {"space_group": "R-3m", "cell": {"a": 5.795, "c": 21.589}, "sites": [["Ba", "3a", 0, 0, 0], ["Ba", "6c", 0, 0, 0.2179], ["Ru", "3b", 0, 0, 0.5], ["Ru", "6c", 0, 0, 0.3831], ["O", "9e", 0.5, 0, 0], ["O", "18h", 0.156, 0.844, 0.5585]]}}, "values": {"volume_Å3_per_atom": 14.64, "density_g_per_cm3": 6.5, "formation_energy_eV_per_atom": -1.638, "band_gap_eV": 0.0, "magnetic_order": "ferrimagnetic", "net_spin_moment_μB_per_formula_unit": 0.01, "largest_atomic_spin_moment_μB": 0.8}, "notes_on_the_results": {"notes": ["Relaxed BaRuO₃: space group R-3m, 15 atoms in the primitive cell, 14.64 Å³ per atom, 6.50 g/cm³", "Neighbours: Ba1 has 12 O (6 at 2.93 and 6 at 3.00 Å) [BaO₁₂ cuboctahedron]. Ba2 has 12 O (6 at 2.94, 3 at 2.99 and 3 at 3.12 Å) [BaO₁₂ anticuboctahedron]. Ru1 has 6 O at 2.03 Å [RuO₆ octahedron, angles 83 to 97°]. Ru2 has 6 O (3 at 2.01 and 3 at 2.03 Å) [RuO₆ octahedron, angles 84 to 93°]. O1 has 2 Ru at 2.03 Å (180° apart) and 4 Ba (2 at 2.93 and 2 at 2.99 Å). O2 has 2 Ru at 2.01 and 2.03 Å (79° apart) and 4 Ba (2 at 2.94, 1 at 3.00 and 1 at 3.12 Å). The shortest Ru–Ru distance is 2.57 Å and Ba–Ru 3.57 Å.", "Formation energy: −1.638 eV per atom, from bcc Ba (space group Im-3m), hcp Ru (space group P6_3/mmc) and O₂ molecules.", "Magnetism: ferrimagnetic, with a net moment of 0.01 μB per formula unit (μ₀M = 0.001 T). Spins are opposed in all of the Ru2–Ru2 pairs at 4.05 Å and in all at 5.14 Å. The pairs that O bridges at over 140° are Ru–O–Ru at 4.05 Å (180°), all opposed. The moments within atomic spheres, whose radii are about 0.4 of each atom's shortest bond and so grow with it, are Ru1 −0.26; Ru2 0.80 and −0.52; O1 0.04; O2 0.04 and −0.09 μB.", "This is the lowest state found from 15 collinear starts. On the structure relaxed from parallel spins, rougher runs with fewer k-points give the states these energies in meV per magnetic atom, by the share of pairs that are opposed: this order (half of Ru1–Ru2 at 2.57 Å and all of Ru2–Ru2 at 4.04 Å), −7.9; all of Ru1–Ru2 at 2.57 Å and none of Ru2–Ru2 at 4.04 Å, 0; all of Ru1–Ru2 at 2.57 Å and 1/3 of Ru2–Ru2 at 4.04 Å (0.4 μB on Ru), +3.5. With each relaxed and with the full k-points, this state lies 14.3 meV per magnetic atom below the state that parallel spins led to. Some spins of a parallel start turned over by themselves, so there is no relaxed parallel state to compare with. The list leaves out further states, from +9.8 up. The atoms that count as magnetic here are 2/3 of the Ru.", "This order shifts atoms by up to 0.02 Å, which is averaged out in the structure above.", "Band gap (RPBE): none, or under 0.05 eV, as the valence and conduction bands touch or nearly do. They are at most 0.02 eV apart, and the search goes no further. The density of states at the Fermi level, averaged over about 0.1 eV, is 0.17 per eV per atom. Its spin polarisation is 12%, in favour of the spin of the positive moments. It is on the verge of being a half-metal, and isn't counted as one: the spin of the positive moments has a gap of 0.07 eV, with the Fermi level within 0.05 eV of its lower edge."]}, "run_times": {"this_calculation": ["RPBE single point, 14 runs: from 7 s (15 atoms, 108 k-points, light settings) to 48 s (15 atoms, 108 k-points, spin-polarised, light settings) on 4 vCPUs, summing to 4.7 min.", "RPBE single point, 5 runs (spin-polarised): from 10 s (30 atoms, 54 k-points, light settings) to 17 s (15 atoms, 500 k-points) on 16 vCPUs, summing to 65 s.", "RPBE relaxation, 2 runs (15 atoms, 196 k-points, spin-polarised): 15 s (7 steps) and 22 s (8 steps) on 16 vCPUs (AMD EPYC).", "RPBE single point (30 atoms, 64 k-points, spin-polarised, light settings): 22 s on 16 vCPUs (Intel Xeon).", "RPBE single point with band energies, 5 runs (15 atoms, 500 k-points, spin-polarised): from 15 s (bands at 38 k-points) to 51 s (bands at 153 k-points) on 16 vCPUs (AMD EPYC), summing to 2.2 min.", "Together these used 88 vCPU-minutes."]}}